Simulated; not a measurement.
{"formula": "CoAu2Zn5", "space_group": "I4/mmm", "property": "electric field gradients and quadrupole couplings", "method": {"name": "r²SCAN", "program": "dft", "known_error": "These runs use the DFT code's usual PAW data, as the ground state did."}, "notes": ["The gradients are for atoms at rest. Vzz is the tensor's principal value of largest size. A coupling is the size of eQVzz/h, for the isotope's tabulated quadrupole moment Q (Stone, IAEA, INDC(NDS)-0833, 2021). A site's number counts its element's sites in the structure's order.", "Spin–orbit coupling is left out, which can move the gradients at and beside Au. In our tests it moved some heavy elements' by next to nothing, and Bi's in Bi₂Se₃ by over half.", "The gradients are those of the magnetic state, whose order, uneven filling of the orbitals or slight distortion can give a site a gradient or an asymmetry that the structure's symmetry forbids. Where it makes a site's atoms differ, the largest is given. An NQR line leaves out the hyperfine field of that order, which would split it.", "The remaining notes are on the crystal's structure and ground state.", "r²SCAN puts the magnetic metals Cr, Fe and Co too low in energy beside many of their compounds, so one that has been made can seem unstable, most of all where that element is among its competing phases.", "r²SCAN can give a metal moments that are too large, or that the real one lacks, and can choose the wrong order."], "caution": "Some of these results are doubtful; see the notes after them.", "structure": {"cell": {"a": 4.282, "c": 12.502}, "sites": [["Co", "2a", 0, 0, 0], ["Au", "4e", 0, 0, 0.2408], ["Zn", "2b", 0, 0, 0.5], ["Zn", "8g", 0, 0.5, 0.1146]], "relaxed_in": "r²SCAN", "starting_structure": "a guess, made by putting other elements into a known structure and scaling its cell"}, "values": {"sites": {"Co": {"Vzz_1e21_V_per_m2": 0.68, "asymmetry": 0.56, "isotope": "59Co", "quadrupole_coupling_size_MHz": 6.89, "highest_NQR_line_MHz": 1.43}, "Au": {"Vzz_1e21_V_per_m2": -4.72, "asymmetry": 0.02, "Vzz_axis": "along c", "isotope": "197Au", "quadrupole_coupling_size_MHz": 62.4, "highest_NQR_line_MHz": 31.2}, "Zn1": {"Vzz_1e21_V_per_m2": 3.84, "asymmetry": 0.07, "isotope": "67Zn", "quadrupole_coupling_size_MHz": 11.3, "highest_NQR_line_MHz": 3.4}, "Zn2": {"Vzz_1e21_V_per_m2": 2.4, "asymmetry": 0.8, "isotope": "67Zn", "quadrupole_coupling_size_MHz": 7.07, "highest_NQR_line_MHz": 1.93}}}, "ground_state": {"method": "r²SCAN", "program": "dft", "energy_above_hull_meV_per_atom": 63, "magnetic_order": "antiferromagnetic"}, "notes_on_the_results": {"notes": ["At Au, a coarser mesh of k-points changes the gradient by 5%.", "By Löwdin's projections in the DFT code, Au's d orbitals hold 9.78 electrons, and dxy + dx²−y² − (dxz + dyz)/2 − dz² is +0.01, with z along the axis of Vzz. These counts move charge from anions to cations, so they compare only between sites with like neighbours, and to about 0.03 electron. A positive imbalance makes Vzz more positive, but uneven p orbitals, which aren't counted, often outweigh it.", "The gradient at Au is less sure than the known error says. Those of linear gold(I) were 11 to 38% too small, and those of square-planar gold(III) up to 1.9 mm/s off, most of all where the measured one is near zero.", "At Co, Zn1 and Zn2, a coarser mesh of k-points may change the gradient by up to a quarter, or by 0.04 × 10²¹ V/m² where it is small.", "Where the asymmetry is near 1, Vzz's sign and axis say little.", "The remaining notes are on the crystal's structure and ground state.", "The crystal's relaxation moved far from the starting structure.", "In its magnetic order, a distortion strains the crystal by up to 0.2%, which is averaged out in the structure that is given."]}, "run_times": {"this_property": ["r²SCAN single point with electric field gradients, 3 runs (16 atoms, 900 k-points, spin-polarised): 69 s to 1.8 min each on 16 vCPUs (Intel Xeon), summing to 4.1 min.", "r²SCAN search for the lowest filling of the orbitals with electric field gradients (16 atoms, 900 k-points, spin-polarised): 2.1 min on 16 vCPUs (Intel Xeon).", "r²SCAN single point with electric field gradients on a coarser k-mesh as a check (16 atoms, 420 k-points, spin-polarised): 40 s on 16 vCPUs (Intel Xeon).", "r²SCAN single point (16 atoms, 420 k-points, spin-polarised): 80 s on 16 vCPUs (AMD EPYC).", "Together these used 2.2 vCPU-hours."]}}